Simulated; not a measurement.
{"formula": "Ru2PdPt8", "space_group": "C2/m", "property": "Bader charges", "method": {"name": "r²SCAN, with Bader's analysis of the density", "program": "our DFT code", "known_error": "In our tests on over 100 crystals, our DFT code's and VASP's mean charges of an element differed by 0.01 e in the median, and by about 0.3 e at most, in perchlorates, where our DFT code's match a calculation with all the electrons."}, "notes": ["A Bader charge is not an oxidation state: in a salt it's usually smaller, and in an alloy it also counts how the atoms share the space.", "Our own script averages the atoms' charges, and gives any maximum of the density on a bond between two like atoms of a non-metal or metalloid to those atoms.", "Electrons between the atoms, as in an electride, count as an atom's unless the density has a maximum there.", "The values leave out spin–orbit coupling.", "The remaining notes are on the crystal's structure and ground state.", "The magnetic orders were compared without spin–orbit coupling, which is strong on Ru, and can change which is lowest."], "caution": "The crystal's structure or ground state is in some doubt; see the notes after the results.", "structure": {"cell": {"a": 14.126, "b": 3.888, "c": 6.198, "beta": 105.11}, "sites": [["Ru", "4i", 0.2708, 0, 0.3709], ["Pd", "2a", 0, 0, 0], ["Pt", "4i", 0.0945, 0, 0.4625], ["Pt", "4i", 0.1843, 0, 0.9171], ["Pt", "4i", 0.3612, 0, 0.8051], ["Pt", "4i", 0.4508, 0, 0.2697]], "relaxed_in": "r²SCAN", "starting_structure": "a calculated one from the Alexandria database"}, "values": {"mean_charges_e": {"Ru": 0.48, "Pd": 0.14, "Pt": -0.14}, "mean_basin_volumes_Å3": {"Ru": 13.0, "Pd": 13.7, "Pt": 15.6}}, "ground_state": {"method": "r²SCAN", "program": "our DFT code", "energy_above_hull_meV_per_atom": 10, "magnetic_order": "antiferromagnetic"}, "notes_on_the_results": {"notes": ["The remaining notes are on the crystal's structure and ground state.", "Only some starts reach its moments, and DFT often gives such a metal moments that the real one lacks, so this one's may not be real.", "Spin–orbit coupling takes the ground state's largest spin moment from 0.61 to 0.39 μB."]}, "run_times": {"this_property": ["Our DFT code, r²SCAN single point with Bader charges (22 atoms, 300 k-points, spin-polarised): 2.0 min on 16 vCPUs (AMD EPYC)."]}}